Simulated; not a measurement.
{"formula": "SrCuScTeSe2", "space_group": "Cmcm", "property": "electronic permittivity and Born charges", "method": {"name": "HSE06 perturbation theory, with the ions held, on the structure from r²SCAN+rVV10", "program": "dft", "known_error": "In our tests of HSE06 on 19 crystals without moments, the electronic permittivity was typically 2% from the measured one, and at worst 35% too low."}, "notes": ["The structure's stability wasn't tested in HSE06.", "The values leave out spin–orbit coupling.", "The remaining notes are on the crystal's structure and ground state.", "r²SCAN+rVV10 puts Cu's and Ag's filled d levels too high, so such a compound's gap is typically 0.6 to 1.1 eV too narrow, and can close.", "With spin–orbit coupling a gap in r²SCAN+rVV10 is usually too narrow, so it needn't be nearer the real one than the gap without."], "caution": "Some of these results are doubtful; see the notes after them.", "values": {"electronic_permittivity": null, "refractive_index": null, "principal_refractive_indices": null, "birefringence": null, "reflectance_below_the_gap": null, "electronic_polarisability_Å3_per_formula_unit": null, "electronic_permittivity_tensor": null, "born_charges_e": null}, "structure": {"cell": {"a": 4.031, "b": 13.808, "c": 10.634}, "sites": [["Sr", "4c", 0, 0.2247, 0.25], ["Cu", "4c", 0, 0.5288, 0.25], ["Sc", "4a", 0, 0, 0], ["Te", "4c", 0, 0.9123, 0.25], ["Se", "8f", 0, 0.3724, 0.5618]], "relaxed_in": "r²SCAN+rVV10", "starting_structure": "a calculated one from the Open Quantum Materials Database"}, "ground_state": {"method": "r²SCAN+rVV10", "program": "dft", "energy_above_hull_meV_per_atom": 51, "magnetic_order": "none"}, "notes_on_the_results": {"notes": ["Those differ slightly, which adds to the error of any difference between the runs, and can by itself fail a check.", "The numbers that follow are only as calculated, and are too unsure to count as results. The response to a field didn't converge with the k-points of our usual mesh, and no finer one was run.", "Electronic permittivity ε∞, with the ions held: 7.48 along a, 6.08 along b and 7.78 along c, with a mean of 7.11. Well below the gap and above the vibrations, the mean gives a refractive index of 2.667, and the birefringence is 0.323.", "Born charges in e, as means over directions: Sr +2.85 (principal values +2.36, +2.65 and +3.54), Cu +0.39, Sc +3.77 (principal values +2.02, +4.58 and +4.72), Te −2.16 (principal values −3.09, −1.82 and −1.58), Se −2.43 (principal values −3.01, −2.50 and −1.77).", "Where the gap without exact exchange is narrow or closed, as it is here, HSE06's electronic permittivity can be far off."]}, "run_times": {"this_property": ["HSE06 single point (12 atoms, 24 k-points): 31 s on 16 vCPUs (Intel Xeon).", "HSE06 DFPT permittivity and Born charges with their ground state (12 atoms, 24 k-points): 12 min on 32 vCPUs (Intel Xeon).", "r²SCAN DFPT permittivity and Born charges with their ground state (12 atoms, 24 k-points): 1.9 min on 16 vCPUs (Intel Xeon).", "r²SCAN DFPT permittivity and Born charges with their ground state (12 atoms, 144 k-points, further k-points of its own for the field's response): 83 s on 16 vCPUs (AMD EPYC).", "Together these used 7.6 vCPU-hours."]}}